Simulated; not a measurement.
{"formula": "C10H8CoN6O4S2", "space_group": "P-1", "property": "lattice thermal conductivity", "of": {"temperature_K": 600}, "method": {"name": "the phonons' Boltzmann equation with three-phonon, four-phonon and isotope scattering but none by spins, and wave-like tunnelling between branches, on forces from r²SCAN+rVV10", "program": "The DFT code, phono3py 4.13 and FourPhonon 1.3, with our own scripts for the force constants", "known_error": "In our tests near 300 K, some in PBEsol, crystals that were too anharmonic for this method or had imaginary modes came out at 0.3 to 4 times the measured value."}, "notes": ["The forces are those of the antiferromagnetic state that was calculated, at 0 K. Heat that the spins carry is left out, and so is their scattering of phonons. That scattering would lower the lattice's part, above all where the spins are disordered. In our test at 300 K, MnF₂, MnO and MnTe, and NiO and Fe₂O₃ with a U, came out at 0.7 to 1.4 times their measured conductivities, but Cr₂O₃ at 3.4 times.", "An element's sites are numbered in the order in which the structure lists them.", "Wavevectors q are in the reciprocal axes of the conventional cell.", "The remaining notes are on the crystal's structure and ground state.", "Without a U, the gap in r²SCAN+rVV10 of a compound with moments on an open d shell can be several times too narrow.", "r²SCAN+rVV10 can choose the wrong magnetic order, or give one to a crystal that really has none."], "caution": "Some of these results are doubtful; see the notes after them.", "values": {"conductivity_W_per_m_K": null}, "structure": {"cell": {"a": 6.831, "b": 6.985, "c": 7.998, "alpha": 83.85, "beta": 65.76, "gamma": 75.52}, "sites": [["Co", "1a", 0, 0, 0], ["C", "2i", 0.1689, 0.2953, 0.6756], ["C", "2i", 0.1898, 0.9072, 0.5187], ["C", "2i", 0.1962, 1.0053, 0.3597], ["C", "2i", 0.3402, 0.5448, 0.9332], ["C", "2i", 0.4261, 0.3526, 0.9655], ["O", "2i", 0.0121, 0.181, 0.1867], ["O", "2i", 0.3375, 0.8769, 0.9367], ["N", "2i", 0.0064, 0.0957, 0.3411], ["N", "2i", 0.0874, 0.2102, 0.8132], ["N", "2i", 0.4145, 0.6924, 0.9681], ["H", "2i", 0.2159, 0.5877, 0.8771], ["H", "2i", 0.3361, 0.8318, 0.5414], ["H", "2i", 0.3479, 0.0172, 0.2449], ["H", "2i", 0.3681, 0.2308, 0.9436], ["S", "2i", 0.2848, 0.4081, 0.4873]], "relaxed_in": "r²SCAN+rVV10", "starting_structure": "a measured one from the Crystallography Open Database"}, "ground_state": {"method": "r²SCAN+rVV10", "program": "dft", "energy_above_hull_meV_per_atom": 480, "magnetic_order": "antiferromagnetic"}, "notes_on_the_results": {"notes": ["The conductivity isn't settled, since the calculation gives its phonons a mean width of 20.6% of their frequencies, counting none as over 100%, which is too wide for the method, whose limit is 8%. That width may be the method's error, since the crystal has stiff bonds, with phonons up to 3227 cm⁻¹, and where such bonds swing, as in a molecular ion, this method can overstate four-phonon scattering. Without four-phonon scattering, whose calculated rates are unsure once they are so high, the mean width would be 3.8%. The fitted force constants give no imaginary phonon.", "Much of the heat would pass by tunnelling between modes, which this method overestimates in a crystal of weakly bound layers, chains or molecules. The solution itself came to 1.14 W/(m K), as a mean over directions. That and the figures below may be far off, and count as no values. In our tests, crystals that were too anharmonic mostly came out at 0.4 to 0.9 times their measured conductivities, but CuI at 4 times. The force constants were fitted to the forces in 70 randomly displaced supercells, with Born charges found by perturbation theory with PBEsol+U, on the crystal as relaxed in that, with a U of 3.32 eV on Co.", "By direction, the solution came to 1.20 W/(m K) along a, 0.96 along b and 1.20 along c, and its principal values are 0.71, 1.20 and 1.52. The lowest lies 35° from b. The lowest isn't settled, since much of it is tunnelling between modes, which this method overestimates across weakly bound layers or chains.", "The heat capacity is 2.64 MJ/(m³ K). In displacements as large as classical thermal motion's, the cubic forces are 19% of the harmonic ones. The strongest bonds set that figure, which says little of a loosely held atom. Over all the modes, most of which carry little heat, the phonons' widths are on average 20.6% of their frequencies, and would be 3.8% without four-phonon scattering. Four-phonon collisions make 56% of the scattering of those that carry the heat.", "Half of the heat is carried by phonons below 48 cm⁻¹, and nine tenths below 236, in a spectrum that reaches 3227 and whose widest gap runs from 2110 to 3150. Half is carried by free paths of over 1.1 nm, in modes that hold 1.1% of the heat capacity. Half is carried by phonons that are faster than 2.0 km/s, and half by those that live longer than 0.59 ps. These medians follow whichever modes still carry the heat, so more scattering can raise them.", "By frequency, in steps of 50 cm⁻¹ from zero, the shares of the heat are 53, 18, 7, 9, 5, 1 and 3%, with 5% above 350. By branch, counted from the lowest at each wavevector, the first 6 carry 17, 27, 15, 4, 2 and 3%, and the other 87 together 32%.", "These are the 8 modes with the largest shares of the heat on this mesh of 175 wavevectors, each with its number of equivalent wavevectors, its frequency, speed and lifetime, and their joint share: branch 3 at q = (0, 0, 1/5), ×2, 42 cm⁻¹, 4.2 km/s, 1.0 ps, 3.0%; branch 3 at q = (1/7, 0, 1/5), ×2, 43 cm⁻¹, 4.1 km/s, 1.1 ps, 3.0%; branch 2 at q = (1/7, 0, 0), ×2, 19 cm⁻¹, 2.6 km/s, 2.9 ps, 2.9%; branch 2 at q = (1/7, 0, 1/5), ×2, 25 cm⁻¹, 2.6 km/s, 2.2 ps, 2.5%; branch 2 at q = (0, 0, 1/5), ×2, 16 cm⁻¹, 2.0 km/s, 3.6 ps, 2.3%; branch 3 at q = (0, 1/5, 1/5), ×2, 48 cm⁻¹, 3.3 km/s, 1.3 ps, 2.1%; branch 2 at q = (1/7, 1/5, 0), ×2, 25 cm⁻¹, 2.6 km/s, 1.6 ps, 1.8%; branch 1 at q = (0, 1/5, 1/5), ×2, 26 cm⁻¹, 2.0 km/s, 2.7 ps, 1.6%. The modes nearest Γ also stand for the longer waves that the mesh misses, so their shares, and those of the lowest frequencies, depend on the mesh. The four-phonon rates are sampled at random, so the lifetime and share of a mode that is scattered mostly that way can be far off.", "It would be 29% higher without four-phonon scattering, 1% higher with one isotope of each element, and the same by relaxation times, which treat every collision as resisting the flow. Tunnelling between modes gives 87% of it, or 1.00 W/(m K), which is left out of the shares of the heat above. In grains of 100 nm, whose walls scatter every phonon, it is 1.14 W/(m K), or 100% as much. That includes 1.00 W/(m K) of tunnelling, which was calculated again with the walls' scattering added to the modes' widths. Of the heat in those grains, tunnelling aside, half is carried below 48 cm⁻¹ and nine tenths below 238, and the lowest three branches carry 58%. Tunnelling isn't calculated again for the mean values without four-phonon scattering and with one isotope of each element, but is held at 1.00 W/(m K).", "By the fitted force constants, the lowest optical mode at Γ is 57 cm⁻¹, moving the atoms mostly along a, with 74% of its kinetic energy on S; and the lowest mode of the waves that double the cell, at q = (0, 0, 1/2), is 29 cm⁻¹, with 25% of its kinetic energy on C, 24% on Co, 24% on O (12% on O1 and 12% on O2) and 23% on N (10% on N2). Under 40 cm⁻¹ the fit can be off by tens of cm⁻¹, and can hide a weak instability. A mode can be low because its atoms are heavy, so these shares needn't show which atom is held most loosely.", "At 600 K its phonons are strongly damped. Heat then also shifts their frequencies, which is left out, and can change the value by a third or more. The widths and the four-phonon share may be too high, and the conductivity too low, since the crystal has stiff bonds, with phonons up to 3227 cm⁻¹, and where such bonds swing, as in a molecular ion, this method can overstate four-phonon scattering. Hydrogen's zero-point motion is large, and its effect on the force constants is left out. In our test, r²SCAN gave LiH 1.5 times its measured conductivity, and NaH 3 times a pressed pellet's.", "A separate calculation of its harmonic spectrum, by frozen waves, found no imaginary mode at its own wavevectors."]}, "run_times": {"this_property": ["Drawing of randomly displaced supercells: 10 s on 4 vCPUs (AMD EPYC).", "r²SCAN+rVV10 single point, 74 runs (spin-polarised): from 51 s (186 atoms, 4 k-points) to 7.3 min (310 atoms, 2×2×2 k-mesh) on 16 vCPUs (AMD EPYC), summing to 3.0 h.", "PBEsol+U single point, 2 runs (62 atoms, 18 k-points, spin-polarised): 13 to 23 s each on 16 vCPUs (AMD EPYC).", "PBEsol+U search for the lowest filling of the orbitals (62 atoms, 6 k-points, spin-polarised, light settings): 48 s on 16 vCPUs (AMD EPYC).", "PBEsol+U relaxation, 3 runs (62 atoms, spin-polarised): from 22 s (18 k-points, 2 steps) to 79 s (18 k-points, 14 steps) on 16 vCPUs (AMD EPYC), summing to 2.9 min.", "PBEsol+U single point with band energies, 3 runs (62 atoms, 72 k-points, spin-polarised): from 56 s (bands at 15 k-points) to 95 s (bands at 87 k-points) on 16 vCPUs (AMD EPYC), summing to 4.0 min.", "PBEsol+U DFPT permittivity and Born charges with their ground state (62 atoms, 36 k-points, further k-points of its own for the field's response, spin-polarised): 17 min on 16 vCPUs (AMD EPYC).", "phono3py and FourPhonon, phonon Boltzmann transport with three-phonon scattering and randomly sampled four-phonon processes, after a fit of force constants to given forces (31 atoms, 175 three-phonon q-points): 24 min on 32 vCPUs (Intel Xeon).", "Together these used 67 vCPU-hours."]}}